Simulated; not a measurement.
{"formula": "TiWIr6", "space_group": "P-6m2", "property": "Mössbauer parameters", "of": {"nucleus": "193Ir"}, "method": {"name": "r²SCAN", "program": "dft", "known_error": "These runs use's own PAW data, which differ from the ground state's."}, "notes": ["Spin–orbit coupling is left out, which can move the gradients at and beside W and Ir. In our tests it moved some heavy elements' by next to nothing, and Bi's in Bi₂Se₃ by over half.", "Where the asymmetry is near 1, the signs and Vzz's axis say little."], "structure": {"cell": {"a": 5.488, "c": 4.402}, "sites": [["Ti", "1a", 0, 0, 0], ["W", "1d", "1/3", "2/3", 0.5], ["Ir", "3j", 0.5005, 0.4995, 0], ["Ir", "3k", 0.8314, 0.1686, 0.5]], "relaxed_in": "r²SCAN", "starting_structure": "a calculated one from the Open Quantum Materials Database"}, "values": {"sites": {"Ir1": {"isomer_shift_mm_per_s": 0.62, "quadrupole_splitting_mm_per_s": -1.62, "Vzz_1e21_V_per_m2": -10.4, "asymmetry": 0.23, "Vzz_axis": "along c"}, "Ir2": {"isomer_shift_mm_per_s": 0.54, "quadrupole_splitting_mm_per_s": -1.58, "Vzz_1e21_V_per_m2": -9.21, "asymmetry": 0.84, "Vzz_axis": "along c"}}, "mean_isomer_shift_mm_per_s": 0.58}, "ground_state": {"method": "r²SCAN", "program": "dft", "energy_above_hull_meV_per_atom": 0, "magnetic_order": "none"}, "notes_on_the_results": {"notes": ["The parameters are for atoms at rest. Velocities are for the γ ray of 73 keV. The splitting has the sign of eQVzz, for the ground level's tabulated quadrupole moment Q of +751 mb (Stone, IAEA, INDC(NDS)-0833, 2021). A site's number counts its element's sites in the structure's order.", "By Löwdin's projections in the DFT code, Ir1's d orbitals hold 7.88 electrons, and dxy + dx²−y² − (dxz + dyz)/2 − dz² is +0.06, with z along the axis of Vzz; Ir2's d orbitals hold 7.88 electrons, and dxy + dx²−y² − (dxz + dyz)/2 − dz² is −0.06, with z along the axis of Vzz. These counts move charge from anions to cations, so they compare only between sites with like neighbours, and to about 0.03 electron. A positive imbalance makes Vzz more positive, but uneven p orbitals, which aren't counted, often outweigh it.", "The isomer shift is against Ir metal, from the density at the nucleus by a straight line that is fitted to the measured shifts of 7 sites. So few sites make the known error itself unsure, and five of them are complex ions, which we calculated in salts of our own choice."]}, "run_times": {"this_property": ["r²SCAN single point with electric field gradients (8 atoms, 4,275 k-points): 1.9 min on 4 vCPUs (Intel Xeon).", "r²SCAN single point with electric field gradients on a coarser k-mesh as a check (8 atoms, 2,160 k-points): 66 s on 4 vCPUs (Intel Xeon).", "r²SCAN single point (8 atoms, 891 k-points): 28 s on 4 vCPUs (AMD EPYC).", "Together these used 14 vCPU-minutes."]}}